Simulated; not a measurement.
{"formula": "Ba2Au6ZnGa", "space_group": "R-3m", "property": "electric field gradients and quadrupole couplings", "method": {"name": "r²SCAN", "program": "our DFT code", "known_error": "These runs use's own PAW data, which differ from the ground state's."}, "notes": ["The gradients are for atoms at rest. Vzz is the tensor's principal value of largest size. A coupling is the size of eQVzz/h, for the isotope's tabulated quadrupole moment Q (Stone, IAEA, INDC(NDS)-0833, 2021).", "Spin–orbit coupling is left out, which can move the gradients at and beside Au. In our tests it moved some heavy elements' by next to nothing, and Bi's in Bi₂Se₃ by over half."], "caution": "Some of these results are doubtful; see the notes after them.", "structure": {"cell": {"a": 6.894, "c": 17.757}, "sites": [["Ba", "6c", 0, 0, 0.2826], ["Au", "18h", 0.1391, 0.8609, 0.1105], ["Zn", "3a", 0, 0, 0], ["Ga", "3b", 0, 0, 0.5]], "relaxed_in": "r²SCAN", "starting_structure": "a calculated one from the Alexandria database"}, "values": {"sites": {"Ba": {"Vzz_1e21_V_per_m2": -3.14, "asymmetry": 0.0, "isotope": "137Ba", "quadrupole_coupling_size_MHz": 17.9, "highest_NQR_line_MHz": 8.96}, "Au": {"Vzz_1e21_V_per_m2": -23.2, "asymmetry": 0.39, "Vzz_axis": "towards a neighbouring Ga", "isotope": "197Au", "quadrupole_coupling_size_MHz": 306, "highest_NQR_line_MHz": 157}, "Zn": {"Vzz_1e21_V_per_m2": -6.18, "asymmetry": 0.0, "isotope": "67Zn", "quadrupole_coupling_size_MHz": 18.2, "highest_NQR_line_MHz": 5.47}, "Ga": {"Vzz_1e21_V_per_m2": 5.86, "asymmetry": 0.0, "isotope": "69Ga", "quadrupole_coupling_size_MHz": 24.2, "highest_NQR_line_MHz": 12.1}}}, "ground_state": {"method": "r²SCAN", "program": "our DFT code", "energy_above_hull_meV_per_atom": 51, "magnetic_order": "none"}, "repeats": [{"of": "a calculation of field gradients", "report": ["Electric field gradients at Au, by VASP in r²SCAN, for the crystal at rest. Vzz is the tensor's principal value of largest size, in 10²¹ V/m², and η its asymmetry. C_Q is the size of eQVzz/h, for ¹⁹⁷Au, which has spin 3/2 and Q = +547 mb. Every atom is held where it was in our DFT code's calculation of the field gradients.", "Au: Vzz = −27.4 towards a neighbouring Ga and η = 0.30, so ¹⁹⁷Au has C_Q = 362 MHz and its NQR line at 184 MHz.", "Vzz at other sites: Ba −3.11, Zn −5.86, Ga +5.57.", "Spin–orbit coupling is left out, which can move the gradients at and beside Au.", "The number of sites follows from the structure, which the repeat holds, so it isn't checked.", "In our repeats of about 150 crystals, VASP's gradients of over 10²¹ V/m² at Os to Hg differed in size from those of our DFT code by a median 19%, and were the larger four times in five."]}], "notes_on_the_results": {"notes": ["By Löwdin's projections in our DFT code, Au's d orbitals hold 9.73 electrons, and dxy + dx²−y² − (dxz + dyz)/2 − dz² is +0.07, with z along the axis of Vzz. These counts move charge from anions to cations, so they compare only between sites with like neighbours, and to about 0.03 electron. A positive imbalance makes Vzz more positive, but uneven p orbitals, which aren't counted, often outweigh it.", "The gradient at Au is less sure than the known error says. Those of linear gold(I) were 11 to 38% too small, and those of square-planar gold(III) up to 1.9 mm/s off, most of all where the measured one is near zero.", "At Ba, Zn and Ga, a coarser mesh of k-points may change the gradient by up to a quarter, or by 0.04 × 10²¹ V/m² where it is small."]}, "run_times": {"this_property": ["Our DFT code, r²SCAN single point with electric field gradients (10 atoms, 12×12×12 k-mesh): 72 s on 4 vCPUs (Intel Xeon).", "Our DFT code, r²SCAN single point with electric field gradients on a coarser k-mesh as a check (10 atoms, 9×9×9 k-mesh): 31 s on 4 vCPUs (Intel Xeon).", "Our DFT code, r²SCAN single point (10 atoms, 7×7×7 k-mesh): 30 s on 4 vCPUs (AMD EPYC).", "Together these used 8.9 vCPU-minutes."]}}